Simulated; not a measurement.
{"formula": "BaPt2Zn3", "space_group": "C2/m", "property": "Bader charges", "method": {"name": "r²SCAN, with Bader's analysis of the density", "program": "our DFT code", "known_error": "In our tests on over 100 crystals, our DFT code's and VASP's mean charges of an element differed by 0.01 e in the median, and by about 0.3 e at most, in perchlorates, where our DFT code's match a calculation with all the electrons."}, "notes": ["Sites are numbered by element in the order of the structure's list, and are given only where an element's atoms differ by 0.05 e or more.", "A Bader charge is not an oxidation state: in a salt it's usually smaller, and in an alloy it also counts how the atoms share the space.", "Our own script averages the atoms' charges, and gives any maximum of the density on a bond between two like atoms of a non-metal or metalloid to those atoms.", "Electrons between the atoms, as in an electride, count as an atom's unless the density has a maximum there.", "The values leave out spin–orbit coupling."], "caution": "The crystal's structure or ground state is in some doubt; see the notes after the results.", "values": {"mean_charges_e": {"Ba": 1.3, "Pt": -1.19, "Zn": 0.36}, "charges_of_unlike_sites_e": {"Pt1": -1.27, "Pt2": -1.1, "Zn1": 0.4, "Zn2": 0.37, "Zn3": 0.29}, "mean_basin_volumes_Å3": {"Ba": 26.9, "Pt": 26.4, "Zn": 14.4}}, "structure": {"cell": {"a": 15.305, "b": 4.36, "c": 8.05, "beta": 113.8}, "sites": [["Ba", "4i", 0.1561, 0, 0.0884], ["Pt", "4i", 0.1664, 0, 0.6239], ["Pt", "4i", 0.4824, 0, 0.8238], ["Zn", "4i", 0.0085, 0, 0.3408], ["Zn", "4i", 0.3162, 0, 0.5505], ["Zn", "4i", 0.4032, 0, 0.3272]], "relaxed_in": "r²SCAN", "starting_structure": "a calculated one from the Alexandria database"}, "ground_state": {"method": "r²SCAN", "program": "our DFT code", "energy_above_hull_meV_per_atom": 37, "magnetic_order": "none"}, "notes_on_the_results": {"notes": ["The remaining notes are on the crystal's structure and ground state.", "The crystal lies 37 meV per atom above another structure of this formula, one from our own calculations in space group Pnma."]}, "run_times": {"this_property": ["Our DFT code, r²SCAN single point with Bader charges (12 atoms, 432 k-points): 33 s on 16 vCPUs (Intel Xeon)."]}}